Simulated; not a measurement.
{"formula": "C3H4N2S", "space_group": "Pbca", "property": "refractive index and optical absorption", "method": {"name": "r²SCAN+rVV10 by independent particles, moved to HSE06's gap, without excitons, local fields, phonons or spin–orbit coupling", "program": "dft", "known_error": "In our tests on three crystals of molecules or rare-gas atoms the refractive index was 6 to 9% too high, partly because their relaxed cells are denser than the measured ones."}, "notes": ["The onsets rest on HSE06's gap, which is too narrow in such crystals, and leave out excitons, which lower a real edge and so take back much of that error, or reverse it. In our two tests, that gap lay 0.3 and 0.4 eV above the measured edge of absorption.", "The remaining notes are on the crystal's structure and ground state.", "In a crystal of molecules, the gap in r²SCAN+rVV10 was typically 35 to 45% narrower than by G₀W₀ in our tests."], "structure": {"cell": {"a": 5.701, "b": 15.077, "c": 9.525}, "sites": [["C", "8c", 0.0085, 0.1984, 0.0545], ["C", "8c", 0.1735, 0.1557, 0.1311], ["C", "8c", 0.2009, 0.0727, 0.9396], ["H", "8c", 0.096, 0.7553, 0.4176], ["H", "8c", 0.0875, 0.0309, 0.3848], ["H", "8c", 0.2226, 0.1731, 0.2374], ["H", "8c", 0.2107, 0.0006, 0.7556], ["N", "8c", 0.2164, 0.5852, 0.0677], ["N", "8c", 0.2236, 0.5087, 0.8533], ["S", "8c", 0.0183, 0.6485, 0.6083]], "relaxed_in": "r²SCAN+rVV10", "starting_structure": "a measured one from the Crystallography Open Database"}, "values": {"refractive_index_at_long_wavelengths": 1.86, "electronic_permittivity": 3.45, "refractive_index_at_589_nm": 1.91, "refractive_index_at_589_nm_by_polarisation": {"along a": 1.86, "along b": 1.91, "along c": 1.95}, "birefringence_at_long_wavelengths": 0.094, "birefringence_at_589_nm": 0.094, "abbe_number": 23, "onset_of_direct_absorption_at_1_per_μm_eV": 4.39, "onset_above_band_gap_eV": 0.12, "onset_of_direct_absorption_at_10_per_μm_eV": 4.51, "direct_absorption_at_589_nm_per_μm": 0, "efficiency_of_an_ideal_solar_cell_0.5_μm_thick_by_direct_absorption_percent": 0.0}, "ground_state": {"method": "r²SCAN+rVV10", "program": "dft", "energy_above_hull_meV_per_atom": 178, "magnetic_order": "none"}, "notes_on_the_results": {"notes": ["Every transition is moved up by 0.83 eV, which makes the least direct gap 4.27 eV, as in HSE06. That is also its band gap.", "The transition across r²SCAN+rVV10's least direct gap, at Γ, is forbidden or nearly so: its Kane energy 2|p|²/m is under 0.01 eV. The first transition at that point whose mean Kane energy is 1 eV or more lies 0.51 eV higher.", "The polarisations' onsets lie close together: their spread, from where one reaches 1 per μm to where all do, is 0.04 eV.", "Up to 11 eV, the mean ε₂, smoothed by 0.1 eV, has 5 peaks, of which the lowest in energy and the most prominent are 3.2 at 4.7 eV, 4.7 at 6.8 eV, 2.7 at 7.9 eV and 4.1 at 9.7 eV."]}, "run_times": {"this_property": ["HSE06 single point with band energies (80 atoms, 8 k-points, bands at 4 k-points): 39 s on 32 vCPUs (Intel Xeon).", "r²SCAN+rVV10 single point with independent-particle optics (80 atoms, 24 k-points, 12-point k-mesh for the optics, 324 bands, k·p interpolation between the k-points): 81 s on 16 vCPUs (Intel Xeon).", "r²SCAN+rVV10 single point with independent-particle optics (80 atoms, 24 k-points, 1 k-point for the optics, 113 empty bands): 41 s on 16 vCPUs (Intel Xeon).", "Together these used 53 vCPU-minutes."]}}